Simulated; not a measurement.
{"formula": "Li4P4O8N4H4·4H2O", "space_group": "P-1", "property": "spin–orbit splittings at the band edges", "method": {"name": "r²SCAN with spin–orbit coupling", "program": "dft", "known_error": "In our tests on 11 semiconductors with no atom heavier than tellurium, r²SCAN's split-off energies were typically 5% under the measured ones (in Carrier and Wei, arXiv:cond-mat/0403409), while its gaps are usually too narrow, and its spin splittings have had only one test against measurement (Sakano et al., arXiv:1205.3005)."}, "notes": ["The bands, and so the gap, were made self-consistent with spin–orbit coupling, with no atom moved.", "The crystal has an inversion, which with time reversal keeps every level twofold, so no band's spins are split.", "Coordinates of k are in the reciprocal axes of the conventional cell.", "The remaining notes are on the crystal's structure and ground state.", "The gap in r²SCAN is typically 20 to 30% too narrow, by our tests."], "structure": {"cell": {"a": 4.86, "b": 8.482, "c": 8.788, "alpha": 101.76, "beta": 102.57, "gamma": 94.29}, "sites": [["Li", "2i", 0.1332, 0.1385, 0.501], ["Li", "2i", 0.1904, 0.4307, 0.0739], ["P", "2i", 0.3957, 0.7732, 0.0052], ["P", "2i", 0.4771, 0.9254, 0.7275], ["O", "2i", 0.1357, 0.334, 0.6641], ["O", "2i", 0.2108, 0.6174, 0.9874], ["O", "2i", 0.2469, 0.9707, 0.6056], ["O", "2i", 0.2886, 0.2317, 0.9572], ["O", "2i", 0.3334, 0.4894, 0.3058], ["O", "2i", 0.3161, 0.1795, 0.3363], ["N", "2i", 0.2979, 0.8329, 0.8335], ["N", "2i", 0.3188, 0.9112, 0.1499], ["H", "2i", 0.0268, 0.6047, 0.3354], ["H", "2i", 0.0832, 0.8253, 0.7908], ["H", "2i", 0.1076, 0.9045, 0.1467], ["H", "2i", 0.1773, 0.3035, 0.7676], ["H", "2i", 0.351, 0.384, 0.3354], ["H", "2i", 0.4744, 0.4531, 0.6682]], "relaxed_in": "r²SCAN", "starting_structure": "a calculated one from the Materials Project"}, "values": {"r²SCAN_gap_without_the_coupling_eV": 5.25, "r²SCAN_gap_with_the_coupling_eV": 5.25, "valence_top_at": "zone-boundary point k = (0, 0, 0.5)", "conduction_bottom_at": "Γ", "valence_spin_splitting_meV": 0, "valence_spin_splitting_coefficient_α_eV_Å": 0, "conduction_spin_splitting_meV": 0, "conduction_spin_splitting_coefficient_α_eV_Å": 0}, "ground_state": {"method": "r²SCAN", "program": "dft", "energy_above_hull_meV_per_atom": 64, "magnetic_order": "none"}, "notes_on_the_results": {"notes": ["Without the coupling, neither edge is a threefold level that lies clear of the other bands, so no split-off energy is given."]}, "run_times": {"this_property": ["r²SCAN+SOC single point with band energies (36 atoms, 36 k-points, with a search for the band edges over many further k-points): 30 s on 16 vCPUs (AMD EPYC)."]}}